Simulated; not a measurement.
{"formula": "Rb2Na3ReO6", "space_group": "C2/m", "property": "point defect", "of": {"defect": "Re vacancy"}, "method": {"name": "DD-RSH-CAM supercell at one k-point, with the atoms held where r²SCAN left them after a search in PBEsol, and corrected for its size", "program": "VASP 6.6.1, with our DFT code for the band gap and the permittivities, and pydefect 0.10.1 for the correction"}, "notes": ["Charges from +3 to −7 were calculated, in a supercell of 48 atoms whose images lie 9.6 Å apart. There, at one mean-value k-point, away from Γ, VASP relaxed 81 defect structures with PBEsol, and then, with r²SCAN, the best at each charge that the defect held. A relaxation stops, often at its first step in the second functional, once it is predicted to gain under 4 meV more in the first or 8 meV in the second, and that gain is counted. One that runs out of steps may have up to 50 meV left. The size correction (after Kumagai and Oba) uses a static permittivity of 10.0 to 17.6 by axis.", "The remaining notes are on the crystal's structure and ground state.", "The gap in r²SCAN is typically 20 to 30% too narrow, by our tests."], "caution": "Some of these results are doubtful; see the notes after them.", "structure": {"cell": {"a": 5.78, "b": 10.392, "c": 6.466, "beta": 115.15}, "sites": [["Rb", "4g", 0, 0.3251, 0], ["Na", "2a", 0, 0, 0], ["Na", "4h", 0, 0.1659, 0.5], ["Re", "2d", 0, 0.5, 0.5], ["O", "4i", 0.3033, 0, 0.6673], ["O", "8j", 0.2179, 0.371, 0.6952]], "relaxed_in": "r²SCAN", "starting_structure": "a calculated one from the Open Quantum Materials Database"}, "values": {"stable_charges": null, "transition_levels": null}, "ground_state": {"method": "r²SCAN", "program": "our DFT code", "energy_above_hull_meV_per_atom": 43, "magnetic_order": "none"}, "notes_on_the_results": {"notes": ["VASP then ran DD-RSH-CAM on eleven of the defect's structures and on the perfect cell, with the atoms held. Those are the states that were stable in r²SCAN or might become so, and the hybrid hasn't tested any other charge. The valence-band top is the perfect cell's highest level, moved by r²SCAN's step from its k-point to the true top, and the gap of 5.2 eV is DD-RSH-CAM's by our DFT code. These values leave out spin–orbit coupling, which narrows the ground state's gap by 0.05 eV. DD-RSH-CAM's share of exact exchange falls from 100% at short range to 29% at long range, which is the inverse of the crystal's electronic permittivity, and is half way between at 0.4 Å. Where a band edge is made of d levels whose shell isn't full, DD-RSH-CAM's gap can be far too wide: by 1 to 3 eV in the monoxides from MnO to NiO (Liu et al., 2020, J. Phys.: Condens. Matter 32, 015502). In our tests it is 0.7 eV too wide in TiO₂, whose shell is empty, and in LiCoO₂, whose cobalt has no moment, it is 6.5 eV where HSE06 gives 4.2.", "Its levels in DD-RSH-CAM aren't settled, since not every run finished soundly.", "Counting from the valence-band top, the study from r²SCAN's energies, in HSE06's gap of 3.5 eV, has (+2/+1) at 1.38 eV; (+1/−1) at 1.97 eV; (−1/−2) at 2.84 eV. That puts (+2/+1) 2.16 eV, (+1/−1) 1.57 eV and (−1/−2) 0.70 eV below HSE06's conduction-band bottom.", "These further numbers aren't settled. By DD-RSH-CAM's own states, at +3, +1, 0, −1, −2, −3, −4, −5, −6 and −7, (+3/+1) lies 0.97 eV above the valence-band top, (+1/0) lies 2.14 eV below the conduction-band bottom, (0/−1) lies 1.73 eV below the conduction-band bottom, (−1/−2) lies 0.89 eV below the conduction-band bottom and (−2/−3) lies 0.02 eV below the conduction-band bottom."], "on_the_method": {"known_error": "This sort of defect wasn't checked systematically, but donors' levels deeper than 0.1 eV were 0.4 eV from measured ones on average, and anion vacancies' 0.2 eV."}}, "run_times": {"this_property": ["Our DFT code, r²SCAN DFPT permittivity and Born charges with their ground state (12 atoms, 100 k-points, further k-points of its own for the field's response): 48 s on 16 vCPUs (Intel Xeon).", "Our DFT code, RPA@r²SCAN dielectric matrix at one q-point with its ground state (12 atoms, 3 k-points, 733 empty bands, 150 eV screening cutoff): 29 s on 16 vCPUs (Intel Xeon).", "Our DFT code, DD-RSH-CAM single point (12 atoms, 4×4×4 k-mesh): 57 s on 16 vCPUs (Intel Xeon).", "Our DFT code, r²SCAN single point (12 atoms, 4×4×4 k-mesh): 11 s on 4 vCPUs (Intel Xeon).", "Our DFT code, HSE06 single point (12 atoms, 4×4×4 k-mesh): 22 s on 16 vCPUs (AMD EPYC).", "Our DFT code, r²SCAN single point with band energies (12 atoms, 5×5×5 k-mesh, bands at 4 k-points): 13 s on 4 vCPUs (Intel Xeon).", "Our DFT code, r²SCAN DFPT Γ-point phonons, permittivity and Born charges with their ground state (12 atoms, 100 k-points, further k-points of its own for the field's response): 41 s on 16 vCPUs (Intel Xeon).", "pydefect, finite-size charge corrections, 103 runs: 1 to 4 s each on 4 vCPUs, summing to 4.5 min.", "Its runs, timed or not, include those on the perfect crystal, and the semilocal search for the defect's structures."]}}